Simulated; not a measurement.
{"formula": "Ba3CaIr2O9", "space_group": "P-3m1", "property": "phonon spectrum", "method": {"name": "harmonic phonons by finite displacements in r²SCAN", "program": "The DFT code for the forces and phonopy 4.13 for the interpolation, with our own scripts for the force constants and sums", "known_error": "In our tests on crystals that r²SCAN makes magnetic metals, the highest optical frequency at Γ, without any longitudinal shift, was typically 4% from the measured one and at worst 19% (12 crystals), but it gave a stable ferromagnet (hcp Co) a large imaginary mode in two programs."}, "notes": ["The force constants are from frozen waves at 4 distinct wavevectors, on a superlattice that is at least 11 Å across.", "The electrons are smeared by 0.15 eV, which weakens any anomaly that comes from the Fermi surface.", "The sums over the modes are given whether or not the crystal survives to each temperature, and leave out anharmonicity, thermal expansion, the electrons' part and the spins' part.", "The k-points can move a metal's low modes far: in our tests a denser mesh raised one by half in one metal, and made a large imaginary one real in another.", "The spectrum is that of this magnetic state, and weak moments that the real metal lacks could hide an instability.", "An instability that the Fermi surface causes between the calculated wavevectors could be missed, as could a weak one to a uniform strain.", "The Debye temperature is that of a Debye spectrum with the same mean frequency, and can lie far from the usual one, which rests on the sound waves.", "The dispersion's lines are in the reciprocal axes of the conventional cell, and run from Γ up to the wave that doubles the primitive cell. A point with * is interpolated, which is least sure for the lowest branches, and can make a real mode imaginary.", "The values leave out spin–orbit coupling.", "The remaining notes are on the crystal's structure and ground state.", "Without a U, r²SCAN can turn an insulating oxide or halide with moments into a metal.", "The magnetic orders were compared without spin–orbit coupling, which is strong on Ir, and can change which is lowest.", "r²SCAN can give a metal moments that are too large, or that the real one lacks, and can choose the wrong order."], "caution": "Some of these results are doubtful; see the notes after them.", "values": {"has_imaginary_modes": false, "highest_frequency_cm-1": 772, "optical_frequencies_at_gamma_cm-1": [95, 100, 100, 100, 100, 100, 112, 115, 115, 117, 126, 126, 148, 148, 194, 199, 265, 265, 273, 273, 274, 286, 286, 300, 334, 334, 336, 341, 341, 344, 344, 352, 396, 561, 561, 564, 634, 634, 635, 635, 663, 772], "frequencies_at_zone_boundary_cm-1": {"A": [65, 65, 70, 70, 84, 84, 88, 93, 93, 109, 109, 111, 122, 122, 126, 144, 144, 161, 216, 262, 262, 286, 286, 292, 296, 296, 297, 325, 325, 326, 333, 333, 351, 351, 365, 386, 562, 562, 569, 627, 627, 643, 643, 669, 769], "M": [77, 80, 84, 84, 86, 98, 100, 100, 102, 112, 119, 126, 131, 144, 158, 158, 185, 204, 213, 226, 251, 268, 268, 273, 296, 306, 309, 317, 325, 337, 341, 344, 352, 380, 386, 392, 546, 554, 557, 616, 638, 640, 646, 660, 742], "L": [82, 83, 85, 90, 91, 94, 94, 102, 103, 106, 120, 127, 131, 151, 154, 175, 194, 201, 202, 218, 236, 264, 275, 276, 302, 307, 312, 317, 323, 332, 336, 346, 350, 370, 393, 410, 547, 553, 555, 626, 630, 631, 649, 661, 738]}, "dispersion_cm-1": {"(ζ, 0, 0)": {"ζ = 0": [0, 0, 0, 95, 99, 99, 100, 100, 100, 112, 115, 115, 117, 126, 126, 148, 148, 194, 199, 265, 265, 273, 273, 274, 286, 286, 300, 334, 334, 336, 341, 341, 344, 344, 352, 396, 561, 561, 564, 634, 634, 635, 635, 663, 772], "ζ = 1/4*": [49, 50, 80, 87, 91, 97, 99, 102, 104, 115, 115, 117, 123, 144, 144, 152, 160, 186, 216, 244, 253, 271, 274, 277, 290, 294, 308, 322, 330, 336, 339, 344, 348, 355, 377, 395, 554, 558, 560, 623, 631, 639, 648, 661, 755], "ζ = 1/2": [77, 80, 84, 84, 86, 98, 100, 100, 102, 112, 119, 126, 131, 144, 158, 158, 185, 204, 213, 226, 251, 268, 268, 273, 296, 306, 309, 317, 325, 337, 341, 344, 352, 380, 386, 392, 546, 554, 557, 616, 638, 640, 646, 660, 742]}, "(ζ, ζ, 0)": {"ζ = 0": [0, 0, 0, 95, 99, 99, 100, 100, 100, 112, 115, 115, 117, 126, 126, 148, 148, 194, 199, 265, 265, 273, 273, 274, 286, 286, 300, 334, 334, 336, 341, 341, 344, 344, 352, 396, 561, 561, 564, 634, 634, 635, 635, 663, 772], "ζ = 1/3*": [79, 79, 82, 87, 87, 95, 102, 102, 102, 112, 120, 120, 150, 150, 157, 159, 179, 179, 239, 243, 243, 267, 267, 267, 302, 303, 303, 324, 324, 338, 340, 349, 349, 378, 391, 391, 550, 552, 552, 627, 627, 639, 648, 648, 747], "ζ = 1/2": [77, 80, 84, 84, 86, 98, 100, 100, 102, 112, 119, 126, 131, 144, 158, 158, 185, 204, 213, 226, 251, 268, 268, 273, 296, 306, 309, 317, 325, 337, 341, 344, 352, 380, 386, 392, 546, 554, 557, 616, 638, 640, 646, 660, 742]}, "(0, 0, ζ)": {"ζ = 0": [0, 0, 0, 95, 99, 99, 100, 100, 100, 112, 115, 115, 117, 126, 126, 148, 148, 194, 199, 265, 265, 273, 273, 274, 286, 286, 300, 334, 334, 336, 341, 341, 344, 344, 352, 396, 561, 561, 564, 634, 634, 635, 635, 663, 772], "ζ = 1/4*": [38, 38, 58, 88, 88, 95, 102, 102, 105, 107, 108, 108, 116, 118, 118, 148, 148, 180, 208, 262, 262, 280, 280, 283, 291, 291, 299, 330, 330, 332, 336, 336, 349, 349, 356, 393, 562, 562, 567, 629, 629, 640, 640, 666, 770], "ζ = 1/2": [65, 65, 70, 70, 84, 84, 88, 93, 93, 109, 109, 111, 122, 122, 126, 144, 144, 161, 216, 262, 262, 286, 286, 292, 296, 296, 297, 325, 325, 326, 333, 333, 351, 351, 365, 386, 562, 562, 569, 627, 627, 643, 643, 669, 769]}}, "density_of_states": {"bin_width_cm-1": 40, "percent_of_modes": [0, 4, 21, 10, 5, 4, 9, 9, 12, 5, 1, 0, 0, 6, 1, 6, 5, 0, 2, 0]}, "mean_frequency_cm-1": 295, "mean_frequency_by_element_cm-1": {"Ba": 98, "Ca": 268, "Ir": 196, "O": 386}, "debye_temperature_of_the_mean_frequency_K": 566, "widest_gap_cm-1": 136, "branch_groups": [{"branches": 36, "range_cm-1": [0, 410], "kinetic_energy_percent": {"O": 51, "Ba": 25, "Ir": 16}}, {"branches": 3, "range_cm-1": [546, 569], "kinetic_energy_percent": {"O": 97}}, {"branches": 5, "range_cm-1": [616, 669], "kinetic_energy_percent": {"O": 96}}, {"branches": 1, "range_cm-1": [726, 772], "kinetic_energy_percent": {"O": 96}}], "zero_point_energy_meV_per_atom": 54.9, "vibrational_free_energy_meV_per_atom": {"50 K": 55, "100 K": 52, "200 K": 40, "298 K": 18, "600 K": -85, "1000 K": -278}, "vibrational_entropy_J_per_K_mol_atoms": {"50 K": 2.1, "100 K": 7.3, "200 K": 16.9, "298 K": 24.4, "600 K": 40.0, "1000 K": 52.3}, "isochoric_heat_capacity_J_per_K_mol_atoms": {"50 K": 4.7, "100 K": 10.4, "200 K": 17.2, "298 K": 20.5, "600 K": 23.6, "1000 K": 24.4}, "isochoric_specific_heat_at_298_K_J_per_g_K": 0.313, "mean_on_site_force_constant_N_per_m": {"Ba": 85, "Ca": 178, "Ir": 633, "O": 172}, "rms_displacement_along_one_axis_at_298_K_Å": {"Ba": 0.082, "Ca": 0.065, "Ir": 0.052, "O": 0.092}, "rms_displacement_along_one_axis_at_0_K_Å": {"Ba": 0.037, "Ca": 0.042, "Ir": 0.025, "O": 0.06}, "rms_displacement_by_axis_at_298_K_Å": {"Ba": {"c": 0.083, "perpendicular to c": 0.081}, "Ca": {"c": 0.064, "perpendicular to c": 0.065}, "Ir": {"c": 0.051, "perpendicular to c": 0.052}, "O": {"c": 0.092, "perpendicular to c": 0.092}}}, "structure": {"cell": {"a": 5.826, "c": 7.165}, "sites": [["Ba", "1a", 0, 0, 0], ["Ba", "2d", "1/3", "2/3", 0.3349], ["Ca", "1b", 0, 0, 0.5], ["Ir", "2d", "1/3", "2/3", 0.8416], ["O", "3e", 0.5, 0, 0], ["O", "6i", 0.1787, 0.8213, 0.6861]], "relaxed_in": "r²SCAN", "starting_structure": "a calculated one from the Materials Project"}, "ground_state": {"method": "r²SCAN", "program": "dft", "energy_above_hull_meV_per_atom": 2, "magnetic_order": "antiferromagnetic", "kind_of_order_is_decided_in_this_method": false}, "notes_on_the_results": {"notes": ["The zone's boundary is listed only where a wave doubles the cell. The softest mode there has 53% of its kinetic energy on Ba, 36% on Ir and 12% on O, and moves the atoms mostly perpendicular to c. Ba moves furthest.", "It's calculated as a metal, without LO–TO splitting, so if the real crystal has a gap, the top of each band of modes may be too low.", "The forces are those of its calculated antiferromagnetic order at 0 K.", "The remaining notes are on the crystal's structure and ground state.", "The magnetic order is undecided, since the lowest states are too close to rank with confidence.", "The Ir ions lie on a symmetry axis and, by a rough count from the net moment, may have their d level partly filled, and no run started from a Jahn–Teller distortion that alternates from ion to ion. So r²SCAN could have missed a gap that needs such a distortion, or an order of the orbitals or charges.", "Spin–orbit coupling takes the ground state's density of states at the Fermi level from 0.16 to 0.21 per eV per atom.", "By the formula's charges, its Ir has four 5d electrons, and in an octahedron spin–orbit coupling usually leaves such an ion with no moment (J = 0). So the real crystal may well have no moments on Ir, and no order of them. In our tests K₂OsBr₆ and Ba₂YIrO₆ kept their moments even with the coupling, though both are really non-magnetic (Warzanowski et al., doi:10.1103/PhysRevB.108.125120, 2023; and Hammerath et al., arXiv:1707.06027, 2017)."]}, "run_times": {"this_property": ["r²SCAN single point, 53 runs (spin-polarised): from 28 s (30 atoms, 288 k-points) to 8.2 min (60 atoms, 144 k-points) on 16 vCPUs, summing to 2.1 h.", "phonopy, phonon spectrum and thermal properties from given force constants (15 atoms): 2 s on 4 vCPUs (AMD EPYC).", "phonopy, phonon density of states from given force constants (15 atoms): 1 s on 4 vCPUs (AMD EPYC).", "phonopy, phonon dispersion from given force constants (15 atoms): 2 s on 4 vCPUs (AMD EPYC).", "Together these used 34 vCPU-hours."]}}